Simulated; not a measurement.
{"formula": "Pb2YSbO6", "space_group": "C2/c", "property": "large polarons", "method": {"name": "r²SCAN, by Fröhlich's model and Feynman's solution of it, from the band masses, the Born charges and the vibrations at Γ", "program": "dft", "known_error": "In our tests on six simple semiconductors and halides, the electrons' coupling lay within 20% of the value that follows from measurements in five (listed by Devreese, arXiv:cond-mat/0004497) and was half of it in CuCl (whose measured phonon we took from memory), and holes, edges of d or f bands and compounds of Pb, Bi or Po weren't tested."}, "notes": ["Spin–orbit coupling is left out. Where an edge is made of the levels of Pb or Sb, other than s levels, it can change that carrier's mass severalfold, and the other values change with the mass.", "Masses are in electron masses, at the polar phonons' energy from each band edge, and α is the Fröhlich coupling. The model leaves out short-range forces, which can trap a carrier whatever its α.", "Here k is in the reciprocal vectors of the cell that is given.", "The remaining notes are on the crystal's structure and ground state.", "The gap in r²SCAN is typically 20 to 30% too narrow, by our tests.", "With spin–orbit coupling a gap in r²SCAN is usually too narrow, so it needn't be nearer the real one than the gap without."], "values": {"electron_frohlich_coupling": 2.04, "electron_polaron_binding_meV": 102, "electron_polaron_mass_m_e": 0.67, "hole_frohlich_coupling": null, "hole_polaron_binding_meV": null, "hole_polaron_mass_m_e": null, "mean_longitudinal_polar_phonon_meV": 49}, "structure": {"cell": {"a": 10.228, "b": 5.858, "c": 10.189, "beta": 108.61}, "sites": [["Pb", "8f", 0.1325, 0.2134, 0.6274], ["Y", "4e", 0, 0.2531, 0.25], ["Sb", "4c", 0.25, 0.25, 0], ["O", "8f", 0.1006, 0.204, 0.085], ["O", "8f", 0.149, 0.0363, 0.85], ["O", "8f", 0.157, 0.4853, 0.3844]], "relaxed_in": "r²SCAN", "starting_structure": "a measured one from the Crystallography Open Database"}, "ground_state": {"method": "r²SCAN", "program": "dft", "energy_above_hull_meV_per_atom": 12, "magnetic_order": "none"}, "notes_on_the_results": {"notes": ["ε∞ is 5.12 and ε₀ is 42.8, and 1/ε∞ − 1/ε₀, as a mean over directions, is 0.172. The longitudinal polar modes that screen most lie between 15 and 84 meV. One mean stands for them only roughly.", "Electrons, at the zone-boundary point k = (1, 0, 0): the conductivity mass is 0.44, and α uses ⟨√m⟩² = 0.46. Summed over the polar modes, α is 2.04, and with a mean phonon of 49 meV the length √(ħ/2mω) is 13.1 Å. The polaron is bound by 102 meV, and its mass is 0.67.", "Holes, at the zone-boundary point k = (1, 0, 0): the conductivity mass is 1.2, and α uses ⟨√m⟩² = 1.5. Summed over the polar modes, α is 3.73, and with a mean phonon of 48 meV the length √(ħ/2mω) is 7.1 Å. The polaron is bound by 191 meV, and its mass is 6.4. With the band's anisotropy, the coupling is taken to add to the polaron's mass as α = 5.54 would in a round band. By direction and band, the masses run from about 0.53 to 8.2 or more, so one mass stands for them only roughly. The polaron's mass is unsure, since at so strong a coupling it rises steeply with any error in α, and the carrier may trap itself. None of these numbers for the holes counts as a value, since in r²SCAN another valley at the zone-boundary point k = (0.5, 0.5, −0.5), or a flat stretch of the band, lies within 0.05 eV of their edge, and the model leaves that out."]}, "run_times": {"this_property": ["r²SCAN DFPT Γ-point phonons, permittivity and Born charges with their ground state (20 atoms, 32 k-points, further k-points of its own for the field's response): 54 s on 16 vCPUs (AMD EPYC).", "r²SCAN single point with band energies (20 atoms, 32 k-points, bands at 105 k-points): 13 s on 16 vCPUs (AMD EPYC).", "r²SCAN single point with band energies, 2 runs (20 atoms, 32 k-points, bands at 7 k-points): 12 to 16 s each on 4 vCPUs (AMD EPYC).", "Together these used 20 vCPU-minutes."]}}